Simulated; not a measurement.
{"formula": "Pt", "space_group": "Fm-3m", "property": "relaxed structure and ground state", "method": {"name": "SCAN", "program": "VASP 6.6.1", "in_general": "The crystal is relaxed with density functional theory in VASP, a plane-wave PAW code, using SCAN, a meta-GGA functional, with spin. DFT starts from a learned potential's guess (PET-MAD or PET-OMat) where that lies near the starting structure, and from the starting structure too where the guess goes far. A few collinear magnetic orders are tried wherever a moment survives, and the relaxation keeps the starting symmetry unless such an order lowers it. All this is at 0 K, for perfectly ordered crystals, without zero-point energy, spin–orbit coupling, a Hubbard U or long-range dispersion forces. VASP gives the energies, forces and stresses, and our own optimiser moves the atoms and the cell, with the stress corrected for the finite cutoff."}, "caution": "Some of these results are doubtful; see the notes after them.", "values": {"volume_Å3_per_atom": 14.98, "density_g_per_cm3": 21.63, "formation_energy_eV_per_atom": 0.0, "band_gap_eV": 0.0, "magnetic_order": "ferromagnetic", "net_spin_moment_μB_per_formula_unit": 0.28, "largest_atomic_spin_moment_μB": 0.29}, "structure": {"cell": {"a": 3.913}, "sites": [["Pt", "4a", 0, 0, 0]], "relaxed_in": "SCAN", "starting_structure": "a measured one from the Crystallography Open Database", "before_relaxation": {"space_group": "Fm-3m", "cell": {"a": 3.922}, "sites": [["Pt", "4a", 0, 0, 0]]}}, "measured": ["Measured at an unlisted temperature: a = 3.922 Å (Ochi et al., Inorganic Chemistry, 2013; COD 4334349). The relaxed volume is 0.7% smaller."], "notes_on_the_results": {"notes": ["Relaxed Pt: space group Fm-3m, 1 atom in the primitive cell, 14.98 Å³ per atom, 21.63 g/cm³", "Neighbours: Pt has 12 Pt at 2.77 Å [cuboctahedron].", "Formation energy: 0.000 eV per atom, from fcc Pt (space group Fm-3m, ferromagnetic in SCAN, unlike the real metal).", "Magnetism: undecided, since the lowest states are too close to rank with confidence. The results here are for one of them, which is ferromagnetic, with a net moment of 0.28 μB per formula unit (μ₀M = 0.215 T). The moments within atomic spheres, whose radii are about 0.4 of each atom's shortest bond and so grow with it, are Pt 0.29 μB. DFT often gives a metal weak moments that the real one lacks, so these may not be real.", "This is the lowest state found from four collinear starts. On the structure relaxed from parallel spins, rougher runs with fewer k-points give the states these energies in meV per Pt: parallel, 0; no moments, +0.1. With each relaxed and with the full k-points, the best other state lies 1.8 meV per Pt higher.", "Band gap (SCAN): none, so it is a metal. The density of states at the Fermi level, averaged over about 0.1 eV, is 1.44 per eV per atom. Its spin polarisation is 13%, in favour of the minority spin."]}, "run_times": {"this_calculation": ["VASP, SCAN single point, 5 runs (light settings): from 17 s (1 atom, 7×7×7 k-mesh, spin-polarised) to 2.2 min (2 atoms, 1,372 k-points, spin-polarised) on 4 vCPUs (AMD EPYC), summing to 5.0 min.", "The learned potential PET-OMat, finite-difference Hessian to precondition DFT's relaxation, 4 runs (1 atom): 9 to 11 s each on 4 vCPUs, summing to 38 s.", "VASP, SCAN relaxation, 4 runs (1 atom): from 95 s (19×19×19 k-mesh, 3 steps) to 7.1 min (14×14×14 k-mesh, spin-polarised, 4 steps) on 4 vCPUs (AMD EPYC), summing to 18 min.", "VASP, SCAN single point with band energies (1 atom, 19×19×19 k-mesh, bands at 232 k-points, spin-polarised): 2.1 min on 4 vCPUs (AMD EPYC).", "Together these used 1.7 vCPU-hours."]}}